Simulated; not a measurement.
{"material": "amorphous SiO₂/largely crystalline HfO₂ with an oxide layer of 75% Te and 25% Zr", "family": "dipole layers between amorphous silica and largely crystalline hafnia", "design": {"dopant": "Te", "codopant": "Zr", "share": 25}, "added_cations_1e14_per_cm2": {"Te": 5.44, "Zr": 1.81}, "method": "Learned potentials made this structure. NEP89 quenched the two films, and PET-MAD relaxed them, and then, with every mass set to 25 u, melted the middle of the stack at 5000 K, held it at 3200 K for 4.5 ps, cooled it to 1400 K in 9 ps and then to 100 K, and relaxed it. r²SCAN at 500 eV (PAW, Γ point, dipole correction) then relaxed it for up to 12 steps, towards 0.12 eV/Å. Atoms tagged 0 stayed where the potentials put them, and those tagged 2 moved as one body. The undoped stacks' and crystalline oxides' values were calculated beforehand in the DFT code, with the same PAW files. A threshold shift is the vacuum step of a blank, which is the same stack with a layer of HfO₂, less this stack's.", "check_against_measurements": "This method missed its check: for six elements, differences between mean shifts were 0.32 V off, where 0.25 was allowed and predicting no change gives 0.44. That supports a large change's direction, and not its size. The other quantities are unchecked. No measured shift was compared for Te. No measured shift was compared for Zr.", "limits": "There is no silicon channel, gate metal or fixed charge, and the layer was put at the interface by hand. The potentials have no explicit long-range electrostatics. PET-MAD's energies favour large dipoles more than r²SCAN's do, so it probably exaggerates differences between layers. The slab's free faces can set its gap. The melt's height is fixed by an assumed volume for each oxide, which the added thickness mostly repeats.", "note": "This is one small glass. Its step scatters from glass to glass by 0.6 to 1.2 V, depending on the layer, so only the mean of many is a prediction. A state's shares are as the DFT code divides it among the atoms, and another division would give other shares.", "zero_of_the_shifts": "The blank only adds HfO₂ to HfO₂, which should shift nothing, yet its vacuum step lies 0.26 ± 0.05 V from that of the stack with no layer, for an unknown cause. So the zero of these shifts is unsure by about that much, and those from the blank were mostly more negative than the measured ones.", "threshold_shift_of_all_cells_V": {"mean": -0.697, "standard_error": 0.067, "cells": 126, "mean_from_the_stack_with_no_layer": -0.439}, "r2SCAN": {"vacuum_step_hafnia_less_silica_eV": -0.443, "slab_gap_eV": 3.536, "highest_filled_state_shares": {"O": 0.72, "Si": 0.0, "Hf": 0.04, "Te": 0.23, "Zr": 0.02}, "lowest_empty_state_shares": {"O": 0.44, "Si": 0.03, "Hf": 0.04, "Te": 0.47, "Zr": 0.02}, "threshold_shift_V": -1.201, "largest_force_left_eV_per_angstrom": 0.105, "dopants": {"Te": {"effective_coordination_number": 3.43, "oxygen_bond_angstrom": 1.926, "share_of_its_oxygens_on_Si": 0.1, "share_of_its_oxygens_on_Hf": 0.65}, "Zr": {"effective_coordination_number": 5.39, "oxygen_bond_angstrom": 2.086, "share_of_its_oxygens_on_Si": 0.0, "share_of_its_oxygens_on_Hf": 0.82}}, "Si_O_Si_bridges": 47, "oxygens_on_one_Si": 2, "O_O_bonds": 0}, "structure_from_the_learned_potentials": {"cell_angstrom": [10.5, 10.5, 30.0], "elements": "O Si Si O O Si Si O O Si O O Si O O O O O Si O O O O O O O O O Si O O Si O O O Si Si O O O Si O O O Si O O Si O O Si Si Si O Si O O O O Si O O Si Si Si O Si Si O O O O O O Hf O Hf Hf O O O O Hf Hf O Hf O O O O O O Hf Hf O O Hf Hf O O Hf O O Hf Hf O O O O Hf Hf O O Hf O O Hf O O O O O Hf O O Hf O Hf O Hf O O O O Hf O O O Hf O O O O Hf Te Te O O Te Te O O O Zr O O Te O O O O Te Zr O O O O O", "tags": "011101000001011010001111010101010000000011110111101000111001010111011001112211222121221112221211221122122221111211211122121212111222221211221121111111111111111111111111", "positions_angstrom": [[0.079, 10.281, 7.75], [7.469, 2.614, 11.814], [5.783, 6.072, 10.109], [1.143, 3.547, 9.893], [1.404, 2.57, 7.546], [6.577, 3.294, 9.175], [5.028, 10.358, 7.114], [2.867, 2.865, 5.436], [10.083, 4.404, 7.77], [9.795, 4.608, 6.158], [2.537, 8.238, 8.519], [7.642, 2.589, 10.182], [1.362, 2.436, 5.925], [8.655, 8.066, 11.4], [4.295, 0.59, 10.955], [9.0, 10.304, 5.591], [6.652, 7.371, 9.618], [5.268, 10.115, 8.694], [1.043, 3.939, 8.346], [8.203, 4.44, 5.807], [8.542, 9.178, 9.116], [5.533, 6.385, 11.707], [0.685, 2.071, 12.003], [0.498, 8.781, 10.215], [4.459, 1.349, 6.811], [10.251, 10.009, 12.345], [0.972, 0.906, 5.534], [4.265, 8.53, 10.841], [0.024, 10.211, 6.113], [1.369, 4.702, 12.184], [4.045, 9.175, 6.582], [4.606, 2.168, 11.098], [6.815, 3.069, 7.59], [0.403, 8.743, 5.592], [2.076, 5.134, 7.951], [9.358, 0.05, 8.802], [3.682, 5.298, 8.173], [0.218, 3.483, 5.398], [10.279, 6.094, 5.709], [7.656, 1.917, 5.472], [4.383, 7.499, 12.109], [0.429, 7.313, 12.415], [7.855, 4.019, 12.468], [3.206, 2.89, 11.532], [0.621, 7.326, 6.332], [4.261, 5.612, 9.664], [5.874, 2.324, 12.129], [5.074, 9.845, 10.295], [6.596, 9.666, 10.868], [2.228, 7.192, 6.121], [10.205, 8.538, 11.626], [4.264, 2.882, 6.282], [7.805, 0.562, 6.336], [8.265, 0.832, 7.881], [9.982, 1.012, 11.709], [5.124, 2.724, 9.664], [6.7, 4.858, 9.602], [6.435, 10.212, 6.332], [4.238, 3.925, 7.54], [1.534, 6.272, 11.789], [4.31, 6.599, 7.42], [1.399, 6.427, 10.17], [3.308, 7.849, 7.13], [1.614, 3.275, 11.414], [1.158, 7.712, 9.185], [9.846, 0.846, 10.102], [7.058, 3.302, 6.02], [7.6, 8.541, 10.244], [2.978, 6.749, 12.318], [5.545, 3.432, 5.403], [0.199, 7.421, 7.916], [8.559, 1.506, 12.334], [10.098, 7.324, 20.906], [3.987, 4.34, 17.118], [4.286, 3.793, 23.076], [0.404, 3.795, 24.551], [5.888, 9.1, 20.423], [6.3, 5.395, 16.983], [5.701, 5.548, 22.593], [3.172, 5.542, 22.788], [2.846, 0.291, 24.599], [5.45, 5.189, 18.884], [6.949, 2.042, 24.177], [0.471, 5.473, 20.124], [8.423, 5.543, 22.789], [6.95, 9.041, 24.177], [8.325, 5.543, 19.712], [1.817, 0.397, 20.621], [4.548, 3.772, 20.932], [8.095, 7.291, 24.6], [5.655, 3.796, 24.548], [5.699, 2.045, 22.591], [3.432, 3.856, 19.256], [1.701, 9.04, 24.178], [7.056, 0.279, 20.779], [7.112, 3.649, 20.732], [1.7, 5.541, 24.179], [4.287, 7.293, 23.078], [7.308, 1.92, 18.896], [10.485, 6.836, 18.416], [1.7, 2.042, 24.177], [0.404, 0.295, 24.55], [9.91, 9.196, 18.95], [9.538, 3.792, 23.077], [9.536, 7.294, 23.077], [0.404, 7.297, 24.553], [0.45, 2.046, 22.593], [1.673, 10.356, 17.754], [9.75, 0.288, 20.95], [8.52, 7.475, 19.043], [6.367, 5.563, 20.624], [3.173, 9.042, 22.789], [6.658, 4.87, 14.974], [8.531, 3.546, 19.188], [8.096, 0.291, 24.599], [9.832, 3.726, 20.917], [8.467, 0.29, 19.231], [5.082, 6.838, 16.014], [2.845, 7.289, 24.601], [3.172, 2.044, 22.788], [4.612, 7.323, 20.849], [8.422, 9.043, 22.788], [0.677, 1.613, 17.071], [2.846, 3.792, 24.602], [2.154, 8.391, 19.587], [9.536, 0.293, 23.075], [4.502, 0.279, 20.932], [5.916, 1.993, 20.479], [4.51, 2.015, 18.987], [4.285, 0.293, 23.076], [5.654, 0.297, 24.549], [0.451, 5.547, 22.594], [8.422, 2.044, 22.787], [5.654, 7.296, 24.552], [0.595, 9.191, 20.594], [0.451, 9.046, 22.593], [9.416, 5.23, 14.47], [1.42, 5.155, 16.059], [6.951, 5.541, 24.178], [5.701, 9.046, 22.594], [4.531, 9.305, 18.803], [2.444, 5.769, 19.321], [8.096, 3.791, 24.601], [0.744, 2.178, 20.471], [2.903, 4.08, 15.582], [9.362, 10.137, 15.305], [2.295, 2.381, 16.028], [7.914, 4.191, 17.35], [9.924, 4.898, 16.564], [3.616, 7.33, 18.788], [10.095, 3.081, 16.18], [4.762, 8.268, 13.475], [7.486, 6.86, 17.45], [0.88, 8.432, 17.468], [10.438, 4.314, 18.514], [1.838, 3.86, 20.618], [5.685, 8.396, 15.197], [0.466, 0.585, 15.228], [2.629, 7.676, 17.105], [9.142, 0.384, 17.042], [7.356, 7.912, 14.614], [7.784, 5.584, 13.66], [3.237, 0.397, 19.159], [2.037, 2.252, 18.721], [7.312, 9.185, 18.835], [7.16, 7.465, 20.651], [9.947, 1.844, 18.903], [10.166, 8.506, 15.839]]}, "structure_after_r2SCAN": {"cell_angstrom": [10.5, 10.5, 30.0], "elements": "O Si Si O O Si Si O O Si O O Si O O O O O Si O O O O O O O O O Si O O Si O O O Si Si O O O Si O O O Si O O Si O O Si Si Si O Si O O O O Si O O Si Si Si O Si Si O O O O O O Hf O Hf Hf O O O O Hf Hf O Hf O O O O O O Hf Hf O O Hf Hf O O Hf O O Hf Hf O O O O Hf Hf O O Hf O O Hf O O O O O Hf O O Hf O Hf O Hf O O O O Hf O O O Hf O O O O Hf Te Te O O Te Te O O O Zr O O Te O O O O Te Zr O O O O O", "tags": "011101000001011010001111010101010000000011110111101000111001010111011001112211222121221112221211221122122221111211211122121212111222221211221121111111111111111111111111", "positions_angstrom": [[0.079, 10.281, 7.75], [7.479, 2.598, 11.792], [5.791, 6.062, 10.109], [1.137, 3.556, 9.891], [1.404, 2.57, 7.546], [6.567, 3.275, 9.174], [5.028, 10.358, 7.114], [2.867, 2.865, 5.436], [10.083, 4.404, 7.77], [9.795, 4.608, 6.158], [2.537, 8.238, 8.519], [7.632, 2.552, 10.158], [1.362, 2.436, 5.925], [8.684, 8.077, 11.382], [4.311, 0.576, 10.968], [9.0, 10.304, 5.591], [6.681, 7.35, 9.62], [5.268, 10.115, 8.694], [1.043, 3.939, 8.346], [8.203, 4.44, 5.807], [8.542, 9.177, 9.099], [5.539, 6.374, 11.698], [0.671, 2.096, 11.99], [0.504, 8.792, 10.202], [4.459, 1.349, 6.811], [10.286, 10.026, 12.33], [0.972, 0.906, 5.534], [4.281, 8.507, 10.79], [0.024, 10.211, 6.113], [1.401, 4.716, 12.178], [4.045, 9.175, 6.582], [4.604, 2.159, 11.095], [6.815, 3.069, 7.59], [0.403, 8.743, 5.592], [2.076, 5.134, 7.951], [9.358, 0.05, 8.802], [3.682, 5.298, 8.173], [0.218, 3.483, 5.398], [10.279, 6.094, 5.709], [7.656, 1.917, 5.472], [4.41, 7.513, 12.089], [0.461, 7.337, 12.412], [7.922, 3.998, 12.402], [3.202, 2.879, 11.514], [0.621, 7.326, 6.332], [4.267, 5.609, 9.658], [5.879, 2.342, 12.115], [5.084, 9.837, 10.291], [6.608, 9.658, 10.854], [2.228, 7.192, 6.121], [10.228, 8.55, 11.624], [4.264, 2.882, 6.282], [7.805, 0.562, 6.336], [8.265, 0.832, 7.881], [9.991, 1.02, 11.694], [5.113, 2.704, 9.652], [6.694, 4.838, 9.597], [6.435, 10.212, 6.332], [4.238, 3.925, 7.54], [1.562, 6.289, 11.796], [4.31, 6.599, 7.42], [1.418, 6.437, 10.174], [3.308, 7.849, 7.13], [1.617, 3.287, 11.412], [1.161, 7.713, 9.188], [9.862, 0.852, 10.087], [7.058, 3.302, 6.02], [7.615, 8.535, 10.238], [3.005, 6.768, 12.323], [5.545, 3.432, 5.403], [0.199, 7.421, 7.916], [8.55, 1.469, 12.307], [10.461, 7.582, 20.72], [4.314, 4.539, 16.923], [4.654, 4.06, 22.891], [0.772, 4.063, 24.365], [6.229, 9.366, 20.232], [6.576, 5.59, 16.83], [6.069, 5.815, 22.408], [3.539, 5.81, 22.603], [3.213, 0.559, 24.413], [5.784, 5.357, 18.714], [7.317, 2.309, 23.991], [0.829, 5.753, 19.926], [8.791, 5.811, 22.603], [7.318, 9.309, 23.991], [8.649, 5.811, 19.512], [2.163, 0.656, 20.42], [4.905, 4.033, 20.753], [8.463, 7.559, 24.415], [6.022, 4.063, 24.363], [6.066, 2.313, 22.406], [3.789, 4.111, 19.071], [2.068, 9.308, 23.992], [7.402, 0.544, 20.597], [7.478, 3.915, 20.57], [2.068, 5.809, 23.993], [4.655, 7.56, 22.892], [7.658, 2.2, 18.723], [10.802, 7.102, 18.224], [2.068, 2.309, 23.991], [0.772, 0.563, 24.364], [10.242, 9.456, 18.769], [9.905, 4.06, 22.891], [9.904, 7.562, 22.891], [0.771, 7.565, 24.367], [0.817, 2.314, 22.407], [1.986, 10.614, 17.558], [10.108, 0.552, 20.767], [8.823, 7.731, 18.822], [6.71, 5.818, 20.443], [3.54, 9.309, 22.603], [6.801, 4.93, 14.84], [8.883, 3.818, 19.01], [8.463, 0.559, 24.414], [10.196, 4.006, 20.714], [8.814, 0.555, 19.063], [5.324, 6.968, 15.855], [3.213, 7.557, 24.416], [3.54, 2.312, 22.602], [4.95, 7.59, 20.642], [8.79, 9.311, 22.603], [1.034, 1.876, 16.9], [3.214, 4.059, 24.416], [2.486, 8.651, 19.385], [9.904, 0.561, 22.89], [4.851, 0.547, 20.737], [6.27, 2.265, 20.299], [4.863, 2.276, 18.804], [4.653, 0.561, 22.89], [6.021, 0.564, 24.364], [0.819, 5.815, 22.408], [8.79, 2.311, 22.601], [6.021, 7.563, 24.366], [0.934, 9.451, 20.413], [0.818, 9.313, 22.407], [9.535, 5.302, 14.295], [1.78, 5.356, 15.819], [7.318, 5.809, 23.992], [6.068, 9.313, 22.408], [4.854, 9.564, 18.608], [2.793, 6.04, 19.106], [8.464, 4.059, 24.415], [1.104, 2.446, 20.298], [3.257, 4.296, 15.377], [9.597, 10.401, 15.213], [2.642, 2.604, 15.828], [8.297, 4.477, 17.143], [10.239, 5.122, 16.362], [3.943, 7.604, 18.582], [10.432, 3.316, 15.994], [4.821, 8.334, 13.404], [7.72, 7.102, 17.275], [1.196, 8.688, 17.282], [10.777, 4.598, 18.292], [2.198, 4.129, 20.423], [5.883, 8.527, 15.031], [0.7, 0.809, 15.057], [2.958, 7.959, 16.916], [9.43, 0.669, 16.918], [7.498, 8.006, 14.363], [7.905, 5.622, 13.507], [3.581, 0.665, 18.974], [2.385, 2.515, 18.526], [7.643, 9.459, 18.647], [7.504, 7.732, 20.453], [10.302, 2.123, 18.732], [10.387, 8.768, 15.725]]}, "run_times": ["melt and quench of 2 cells with the learned potential PET-MAD, 64 runs (168 atoms): 2,189 to 7,628 s each on 4 vCPUs (AMD EPYC, Intel Xeon).", "r²SCAN relaxation, 128 runs (168 atoms): 124 to 956 s each on 16 vCPUs (AMD EPYC, Intel Xeon).", "HSE06 single point, 3 runs (168 atoms): 392 to 545 s each on 16 vCPUs (AMD EPYC)."]}